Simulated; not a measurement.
{"formula": "Fe4Pt5Cu", "space_group": "P4/mmm", "property": "magnetic ground state among collinear orders", "method": {"name": "r²SCAN", "program": "dft", "known_error": "On metals of V to Ni other than oxides and halides in our tests, it told rightly whether a magnet has a net moment or is an antiferromagnet in 82 of 96, made strong magnets' net moments 14% too large on average, and gave moments to 13 of 22 that have no magnetic order. Its competing phases and elements may have used any of our builds. Put on one zero, their energies agreed within 0.13 meV per atom in nine of ten, but about one magnetic run in fifty ended in another state."}, "notes": ["The moments are spins alone, and a site's is that within a sphere whose radius is about 0.4 of its atom's shortest bond.", "A label such as Fe1 counts that element's sites, in the structure's order.", "The values with spin–orbit coupling rest on a further run, with no atom moved and the spins started along c. All the others leave it out.", "Moments that are too large can reverse the polarisation's sign, as they do in iron.", "r²SCAN puts the magnetic metals Cr, Fe and Co too low in energy beside many of their compounds, so one that has been made can seem unstable, most of all where that element is among its competing phases.", "In our tests r²SCAN made most magnetic metals' net moments too large, a few by over half. A weak moment can be several times too large, and even a large one may not be real."], "caution": "Some of these results are doubtful; see the notes after them.", "structure": {"cell": {"a": 2.741, "c": 18.391}, "sites": [["Fe", "2g", 0, 0, 0.1009], ["Fe", "2g", 0, 0, 0.3029], ["Pt", "1c", 0.5, 0.5, 0], ["Pt", "2h", 0.5, 0.5, 0.2017], ["Pt", "2h", 0.5, 0.5, 0.4012], ["Cu", "1b", 0, 0, 0.5]], "relaxed_in": "r²SCAN", "starting_structure": "a calculated one from the Alexandria database"}, "values": {"magnetic_order": "ferromagnetic", "kind_of_order_is_decided_in_this_method": true, "net_moment_μB_per_formula_unit": 14.49, "magnetisation_T": 1.22, "site_moments_μB": {"Fe1": 3.29, "Fe2": 3.31, "Pt1": 0.42, "Pt2": 0.41, "Pt3": 0.28}, "spin_polarisation_at_fermi_level_percent": -51, "with_spin_orbit": {"sizes_of_spin_moments_μB": {"Fe": 3.3, "Pt": {"from": 0.26, "to": 0.41}}, "net_spin_moment_μB_per_formula_unit": 14.44}, "without_it_on_the_same_k_points": {"sizes_of_spin_moments_μB": {"Fe": 3.31, "Pt": {"from": 0.27, "to": 0.42}}, "net_spin_moment_μB_per_formula_unit": 14.53}, "list_of_orders": [{"order": "parallel spins", "energy_meV_per_magnetic_atom": 0}, {"order": "spins opposed in none of the Fe1–Fe1 pairs at 2.74 Å, none at 3.71 Å, none of the Fe1–Fe2 pairs at 3.72 Å and all of the Fe2–Fe2 pairs at 7.25 Å", "energy_meV_per_magnetic_atom": 3.4}, {"order": "spins opposed in none of the Fe1–Fe1 pairs at 2.74 Å, none at 3.71 Å, half of the Fe1–Fe2 pairs at 3.72 Å and all of the Fe2–Fe2 pairs at 7.25 Å", "energy_meV_per_magnetic_atom": 6.6}, {"order": "spins opposed in all of the Fe1–Fe1 pairs at 2.74 Å, all at 3.71 Å, all of the Fe1–Fe2 pairs at 3.72 Å and none of the Fe2–Fe2 pairs at 7.25 Å", "energy_meV_per_magnetic_atom": 72}]}, "ground_state": {"method": "r²SCAN", "program": "dft", "energy_above_hull_meV_per_atom": 18}, "notes_on_the_results": {"notes": ["By their coarse meshes of k-points, the list's energies can be several meV off.", "The polarisation is averaged over about 0.1 eV, and is negative since it favours the minority spin.", "This is the lowest state found from 29 collinear starts. The list's distances and energies, per Fe, are from rougher runs with fewer k-points, on the structure relaxed from parallel spins. With the full k-points, and relaxed only where that promised a gain, the best other state lies 6.7 meV per Fe higher. The list leaves out further states, from +11.3 up."]}}